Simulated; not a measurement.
{"formula": "BaHI", "space_group": "P4/nmm", "property": "phonon spectrum", "method": {"name": "harmonic phonons by finite displacements in r²SCAN+rVV10", "program": "The DFT code for the forces and phonopy 4.13 for the interpolation, with our own scripts for the force constants and sums", "known_error": "In our tests of r²SCAN on insulators without moments, the highest optical frequency at Γ, without any longitudinal shift, was typically 1.3% from the measured one (91 crystals) and the entropy at 298 K 1.2% (62), with nine in ten within about 6 and 4%, but one soft polar mode was 30% too low."}, "notes": ["The force constants are from frozen waves at 10 distinct wavevectors, on a superlattice that is at least 18 Å across.", "The LO–TO splitting is from Born charges and ε∞ found by perturbation theory with r²SCAN.", "The optical frequencies at Γ are without the shift of the longitudinal modes.", "The sums over the modes are given whether or not the crystal survives to each temperature, and leave out anharmonicity and thermal expansion.", "An instability between the calculated wavevectors could be missed, as could a weak one to a uniform strain.", "The Debye temperature is that of a Debye spectrum with the same mean frequency, and can lie far from the usual one, which rests on the sound waves.", "The dispersion's lines are in the reciprocal axes of the conventional cell, and run from Γ up to the wave that doubles the primitive cell. A point with * is interpolated, which is least sure for the lowest branches, and can make a real mode imaginary. At ζ = 0 the longitudinal modes have their shift for that direction.", "The values leave out spin–orbit coupling.", "The remaining notes are on the crystal's structure and ground state.", "The gap in r²SCAN+rVV10 is typically 20 to 30% too narrow, by our tests."], "values": {"has_imaginary_modes": false, "highest_frequency_cm-1": 914, "optical_frequencies_at_gamma_cm-1": [65, 65, 73, 74, 88, 88, 97, 102, 102, 694, 694, 734, 734, 734, 823], "highest_longitudinal_frequency_at_gamma_cm-1": 914, "frequencies_at_zone_boundary_cm-1": {"Z": [34, 34, 51, 51, 52, 53, 91, 96, 96, 99, 99, 110, 694, 694, 734, 734, 734, 913], "R": [50, 50, 60, 60, 72, 72, 80, 80, 93, 93, 120, 120, 715, 715, 739, 739, 786, 786], "X": [50, 50, 68, 68, 71, 71, 81, 81, 85, 85, 117, 117, 715, 715, 742, 742, 792, 792], "M": [55, 55, 68, 68, 70, 70, 80, 80, 94, 94, 115, 115, 690, 690, 723, 723, 851, 851], "A": [61, 61, 64, 64, 69, 69, 83, 83, 99, 99, 114, 114, 689, 689, 724, 724, 832, 832]}, "dispersion_cm-1": {"(ζ, 0, 0)": {"ζ = 0": [0, 0, 0, 65, 65, 73, 74, 88, 97, 102, 102, 106, 695, 734, 734, 734, 821, 823], "ζ = 1/8*": [18, 19, 28, 61, 66, 71, 80, 88, 94, 101, 103, 109, 697, 733, 733, 737, 816, 818], "ζ = 1/4*": [34, 37, 53, 57, 64, 70, 86, 88, 89, 96, 107, 113, 703, 729, 732, 742, 803, 809], "ζ = 3/8*": [46, 55, 55, 58, 72, 74, 80, 83, 87, 89, 114, 117, 709, 722, 736, 744, 793, 799], "ζ = 1/2": [50, 50, 68, 68, 71, 71, 81, 81, 85, 85, 117, 117, 715, 715, 742, 742, 792, 792]}, "(ζ, ζ, 0)": {"ζ = 0": [0, 0, 0, 65, 65, 73, 74, 88, 97, 102, 102, 106, 695, 734, 734, 734, 821, 823], "ζ = 1/8*": [22, 25, 42, 59, 68, 69, 83, 89, 92, 99, 104, 108, 692, 729, 732, 741, 811, 823], "ζ = 1/4": [40, 45, 58, 60, 74, 76, 82, 82, 91, 98, 108, 108, 692, 714, 728, 750, 804, 834], "ζ = 3/8*": [51, 55, 60, 65, 70, 73, 78, 87, 93, 97, 110, 113, 692, 696, 724, 734, 832, 846], "ζ = 1/2": [55, 55, 68, 68, 70, 70, 80, 80, 94, 94, 115, 115, 690, 690, 723, 723, 851, 851]}, "(0, 0, ζ)": {"ζ = 0": [0, 0, 0, 65, 65, 74, 88, 88, 97, 102, 102, 102, 695, 695, 734, 734, 734, 914], "ζ = 1/8*": [11, 11, 14, 63, 63, 73, 90, 90, 94, 102, 102, 104, 694, 694, 734, 734, 734, 913], "ζ = 1/4*": [21, 21, 28, 59, 59, 69, 92, 92, 92, 101, 101, 107, 694, 694, 734, 734, 734, 913], "ζ = 3/8*": [30, 30, 41, 54, 54, 62, 91, 94, 94, 100, 100, 109, 694, 694, 734, 734, 734, 913], "ζ = 1/2": [34, 34, 51, 51, 52, 53, 91, 96, 96, 99, 99, 110, 694, 694, 734, 734, 734, 913]}}, "density_of_states": {"bin_width_cm-1": 50, "percent_of_modes": [8, 47, 12, 0, 0, 0, 0, 0, 0, 0, 0, 0, 0, 5, 17, 4, 7, 1, 0]}, "mean_frequency_cm-1": 302, "mean_frequency_by_element_cm-1": {"Ba": 84, "H": 749, "I": 72}, "debye_temperature_of_the_mean_frequency_K": 579, "widest_gap_cm-1": 567, "branch_groups": [{"branches": 12, "range_cm-1": [0, 122], "kinetic_energy_percent": {"I": 50, "Ba": 50}}, {"branches": 6, "range_cm-1": [689, 914], "kinetic_energy_percent": {"H": 100}}], "zero_point_energy_meV_per_atom": 56.1, "vibrational_free_energy_meV_per_atom": {"50 K": 55, "100 K": 48, "200 K": 25, "298 K": -7, "600 K": -142, "1000 K": -377}, "vibrational_entropy_J_per_K_mol_atoms": {"50 K": 7.4, "100 K": 16.6, "200 K": 27.7, "298 K": 35.0, "600 K": 50.0, "1000 K": 62.1}, "isochoric_heat_capacity_J_per_K_mol_atoms": {"50 K": 11.1, "100 K": 14.9, "200 K": 17.3, "298 K": 19.5, "600 K": 23.0, "1000 K": 24.2}, "isochoric_specific_heat_at_298_K_J_per_g_K": 0.221, "mean_on_site_force_constant_N_per_m": {"Ba": 69, "H": 34, "I": 42}, "rms_displacement_along_one_axis_at_298_K_Å": {"Ba": 0.112, "H": 0.173, "I": 0.124}, "rms_displacement_along_one_axis_at_0_K_Å": {"Ba": 0.041, "H": 0.151, "I": 0.045}, "rms_displacement_by_axis_at_298_K_Å": {"Ba": {"c": 0.128, "perpendicular to c": 0.103}, "H": {"c": 0.174, "perpendicular to c": 0.172}, "I": {"c": 0.129, "perpendicular to c": 0.121}}}, "structure": {"origin_choice": 2, "cell": {"a": 4.713, "c": 7.689}, "sites": [["Ba", "2c", 0.25, 0.25, 0.1731], ["H", "2a", 0.75, 0.25, 0], ["I", "2c", 0.25, 0.25, 0.6591]], "relaxed_in": "r²SCAN+rVV10", "starting_structure": "a measured one from the Crystallography Open Database"}, "ground_state": {"method": "r²SCAN+rVV10", "program": "dft", "energy_above_hull_meV_per_atom": 0, "magnetic_order": "none"}, "notes_on_the_results": {"notes": ["The zone's boundary is listed only where a wave doubles the cell. The softest mode there has 66% of its kinetic energy on Ba and 33% on I, and moves the atoms mostly perpendicular to c."]}, "run_times": {"this_property": ["r²SCAN+rVV10 single point, 7 runs (6 atoms, 128 k-points): 14 to 23 s each on 4 vCPUs (AMD EPYC), summing to 2.4 min.", "r²SCAN+rVV10 single point, 30 runs: from 7 s (12 atoms, 64 k-points) to 23 s (24 atoms, 32 k-points) on 16 vCPUs (AMD EPYC), summing to 7.0 min.", "r²SCAN DFPT permittivity and Born charges with their ground state (6 atoms, 75 k-points, further k-points of its own for the field's response): 18 s on 4 vCPUs (AMD EPYC).", "phonopy, phonon spectrum and thermal properties from given force constants (6 atoms): 3 s on 4 vCPUs (AMD EPYC).", "phonopy, phonon density of states from given force constants (6 atoms): 2 s on 4 vCPUs (AMD EPYC).", "phonopy, phonon dispersion from given force constants (6 atoms): 2 s on 4 vCPUs (AMD EPYC).", "Together these used 2.0 vCPU-hours."]}}